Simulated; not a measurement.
{"formula": "Y2SnTe4", "space_group": "C2/m", "property": "relaxed structure and formation energy", "method": {"name": "r²SCAN+rVV10", "program": "our DFT code", "known_error": "On compounds with a large volume per atom in our tests, it missed measured formation enthalpies by 0.06 eV per atom and volumes by 1.7% on average. Its competing phases and elements may have used any of our builds. Put on one zero, their energies agreed within 0.13 meV per atom in nine of ten, but about one magnetic run in fifty ended in another state."}, "notes": ["A learned potential took the relaxation's first steps, and DFT finished it. No distortion of lower symmetry was looked for, except any that an order of spins or orbitals brings, so the crystal may be unstable against one.", "The values with spin–orbit coupling rest on a further run, with no atom moved. All the others leave it out. In our tests on six compounds, our DFT code and VASP differed by 0.01 eV per atom on average in the coupling's effect on the formation energy.", "The hull is built from a list of measured and predicted phases of these elements, in the same method. Most of those were relaxed by a learned potential and then loosely by DFT, which in a few left the potential's cell as it was.", "In our tests the cohesive energies of 22 transition metals missed by 0.4 eV per atom on average, and a compound carries its elements' errors in proportion.", "A label such as Te1 counts that element's sites, in the structure's order.", "The formation energy is relative to hcp Y (ferromagnetic in r²SCAN+rVV10, unlike the real metal; the moments lower that metal by about 40 meV per Y atom), grey Sn and trigonal Te.", "Our list of phases has no other structure of this formula, so none was compared.", "Without spin–orbit coupling, a narrow gap in r²SCAN+rVV10 of a compound of Sb, Te, Hg or Tl can be too wide as well as too narrow."], "caution": "Some of these results are doubtful; see the notes after them.", "values": {"formation_energy_eV_per_atom": -1.229, "energy_above_hull_meV_per_atom": 55, "cohesive_energy_eV_per_atom": 4.4, "band_gap_eV": 0.62, "gap_is_direct": false, "least_direct_gap_eV": 1.11, "density_g_per_cm3": 5.46, "volume_Å3_per_atom": 35.07, "magnetic_order": "none", "formation_energy_with_spin_orbit_eV_per_atom": -1.219, "band_gap_with_spin_orbit_eV": 0.54, "least_direct_gap_with_spin_orbit_eV": 1.03, "dimensions_of_bonding": 3, "is_polar": false, "nearest_neighbours_Å": {"Y–Te": 3.02, "Sn–Te": 3.16}, "neighbours": {"Y": "6 Te at 3.02 to 3.16 Å [YTe₆ octahedron, angles 85 to 95°]", "Sn": "6 Te (2 at 3.16 and 4 at 3.18 Å) [SnTe₆ octahedron, angles 85 to 95°]", "Te1": "3 Y (2 at 3.02 and 1 at 3.11 Å) and 1 Sn at 3.16 Å", "Te2": "3 Y (1 at 3.07 and 2 at 3.16 Å) and 2 Sn at 3.18 Å"}, "shortest_distances_of_other_pairs_Å": {"Y–Sn": 3.87}, "lowest_mixture_of_other_formulas": [{"formula": "Y2Te3", "space_group": "Fddd", "share_of_atoms": 0.714, "formation_energy_eV_per_atom": -1.685, "structure_is_from": "the Materials Project"}, {"formula": "SnTe", "space_group": "Fm-3m", "share_of_atoms": 0.286, "formation_energy_eV_per_atom": -0.283, "structure_is_from": "the Materials Project"}], "energy_above_that_mixture_meV_per_atom": 55}, "structure": {"cell": {"a": 16.38, "b": 4.383, "c": 7.599, "beta": 115.83}, "sites": [["Y", "4i", 0.2619, 0, 0.2768], ["Sn", "2a", 0, 0, 0], ["Te", "4i", 0.1236, 0, 0.4558], ["Te", "4i", 0.3628, 0, 0.0177]], "relaxed_in": "r²SCAN+rVV10", "before_relaxation": {"source": "a calculated one from the Alexandria database", "space_group": "C2/m", "cell": {"a": 16.638, "b": 4.41, "c": 7.653, "beta": 115.62}, "sites": [["Y", "4i", 0.2613, 0, 0.2768], ["Sn", "2a", 0, 0, 0], ["Te", "4i", 0.1256, 0, 0.4564], ["Te", "4i", 0.3614, 0, 0.0158]]}}, "notes_on_the_results": {"notes": ["With a gap as narrow as this crystal's, r²SCAN+rVV10 can put the wrong valley lowest, as it does in Ge.", "Through its 6 Te, Y shares a face with 1 Sn, edges with 6 Y, and corners with 6 Sn. Through its 6 Te, Sn shares faces with 2 Y, edges with 2 Sn, and corners with 12 Y.", "No moments survive from a start with parallel spins.", "The band gap is indirect, from the zone-boundary point k = (1, 0, 0) to the zone-boundary point k = (0.5, 0.5, −0.5). The least direct gap lies at a point near k = (0.86, 0, −0.32). Here k is in the reciprocal axes of the conventional cell."]}, "run_times": {"relaxation_and_ground_state": ["The learned potential PET-MAD, first guess at the structure, which DFT may not use (7 atoms): 11 s on 4 vCPUs (Intel Xeon).", "Our DFT code, r²SCAN+rVV10 single point, 3 runs (7 atoms): from 11 s (48 k-points) to 22 s (192 k-points) on 4 vCPUs (AMD EPYC), summing to 55 s.", "Our DFT code, r²SCAN+rVV10 relaxation, 2 runs (7 atoms): 10 s (160 k-points, 3 steps) and 14 s (80 k-points, 7 steps) on 16 vCPUs (AMD EPYC).", "Our DFT code, r²SCAN+rVV10 single point with band energies (7 atoms, 96 k-points, bands at 157 k-points): 12 s on 16 vCPUs (AMD EPYC).", "Our DFT code, r²SCAN+rVV10 single point with band energies, 3 runs (7 atoms, 96 k-points): from 16 s (bands at 26 k-points) to 24 s (bands at 48 k-points) on 4 vCPUs (AMD EPYC), summing to 57 s.", "Our DFT code, r²SCAN+rVV10+SOC single point with band energies (7 atoms, 48 k-points, bands at 13 k-points): 13 s on 16 vCPUs (AMD EPYC).", "Together these used 21 vCPU-minutes."]}}